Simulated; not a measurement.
{"formula": "K3NpO2F5", "space_group": "I4_1/a", "property": "magnetic ground state among collinear orders", "method": {"name": "r²SCAN", "program": "dft", "known_error": "On compounds of Ce, Yb and the actinides in our tests, it told rightly whether a magnet has a net moment or is an antiferromagnet in 29 of 41, and gave moments to 30 of 43 that have no magnetic order."}, "notes": ["The moments are spins alone, and a site's is that within a sphere whose radius is about 0.4 of its atom's shortest bond.", "The values with spin–orbit coupling rest on a further run, with no atom moved and the spins started along c. All the others leave it out. A small change in an actinide's spin doesn't show that the coupling matters little.", "A partly filled 5f shell has several states in r²SCAN, and a calculation can end in one that is up to 0.1 eV per atom above the lowest, with another gap and another ranking of the magnetic orders.", "The moments on neptunium are the spins alone, without the orbital moment, which opposes the spin and is usually as large or larger. The real moments on neptunium, and their order, may be quite different, or they may vanish.", "r²SCAN puts the filled 5f levels of neptunium too high and the empty ones too low, so the real gap may be much wider than r²SCAN's, as it was by 1.5 to 2 eV in our tests of three dioxides.", "With spin–orbit coupling a gap in r²SCAN is usually too narrow, so it needn't be nearer the real one than the gap without."], "caution": "Some of these results are doubtful; see the notes after them.", "structure": {"origin_choice": 2, "cell": {"a": 9.099, "c": 18.008}, "sites": [["K", "4a", 0, 0.25, 0.125], ["K", "4b", 0, 0.25, 0.625], ["K", "16f", 0.207, 0.0141, 0.4853], ["Np", "8e", 0, 0.25, 0.3514], ["O", "16f", 0.0441, 0.4424, 0.8991], ["F", "8e", 0, 0.25, 0.4796], ["F", "16f", 0.0194, 0.3961, 0.2524], ["F", "16f", 0.0541, 0.4798, 0.3936]], "relaxed_in": "r²SCAN", "starting_structure": "a measured one from the Crystallography Open Database"}, "values": {"magnetic_order": "ferromagnetic", "kind_of_order_is_decided_in_this_method": false, "net_moment_μB_per_formula_unit": 1.0, "magnetisation_T": 0.063, "site_moments_μB": {"Np": 0.8, "O": -0.04}, "with_spin_orbit": {"sizes_of_spin_moments_μB": {"Np": 0.72}, "net_spin_moment_μB_per_formula_unit": 0.91}, "without_it_on_the_same_k_points": {"sizes_of_spin_moments_μB": {"Np": 0.8}, "net_spin_moment_μB_per_formula_unit": 1.0}}, "ground_state": {"method": "r²SCAN", "program": "dft", "energy_above_hull_meV_per_atom": 0}, "notes_on_the_results": {"notes": ["By their coarse meshes of k-points, the list's energies can be several meV off.", "The magnetic order is undecided, since the lowest states are too close to rank with confidence. One of them has opposed spins and no net moment, and the values are for another.", "This is the lowest state found from eight collinear starts. The list's distances and energies, per Np, are from rougher runs with fewer k-points, on the structure relaxed from parallel spins. The list leaves out further states, from +35 up.", "The ground state's band edges weren't searched for again with spin–orbit coupling, so its gap with that may be too wide."]}}